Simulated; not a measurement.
{"material": "amorphous SiO₂/largely crystalline HfO₂ with an oxide layer of 50% Ho and 50% Tl", "family": "dipole layers between amorphous silica and largely crystalline hafnia", "design": {"dopant": "Ho", "codopant": "Tl", "share": 50}, "added_cations_1e14_per_cm2": {"Ho": 3.63, "Tl": 3.63}, "method": "Learned potentials made this structure. NEP89 quenched the two films, and PET-MAD relaxed them, and then, with every mass set to 25 u, melted the middle of the stack at 5000 K, held it at 3200 K for 4.5 ps, cooled it to 1400 K in 9 ps and then to 100 K, and relaxed it. r²SCAN in our DFT code at 500 eV (PAW, Γ point, dipole correction) then relaxed it for up to 12 steps, towards 0.12 eV/Å. Atoms tagged 0 stayed where the potentials put them, and those tagged 2 moved as one body. The undoped stacks' and crystalline oxides' values were calculated beforehand in our DFT code, with the same PAW files. A threshold shift is the vacuum step of a blank, which is the same stack with a layer of HfO₂, less this stack's. The learned potential is poor for open 4f shells, so it melted Y in place of Ho, and only the DFT relaxation tells the two apart. There Ho is trivalent, with its 4f electrons held in the core, so their levels are left out of the gap.", "check_against_measurements": "This method missed its check: for six elements, differences between mean shifts were 0.32 V off, where 0.25 was allowed and predicting no change gives 0.44. That supports a large change's direction, and not its size. The other quantities are unchecked. No measured shift was compared for Ho. No measured shift was compared for Tl.", "limits": "There is no silicon channel, gate metal or fixed charge, and the layer was put at the interface by hand. The potentials have no explicit long-range electrostatics. PET-MAD's energies favour large dipoles more than r²SCAN's do, so it probably exaggerates differences between layers. The slab's free faces can set its gap. The melt's height is fixed by an assumed volume for each oxide, which the added thickness mostly repeats.", "note": "This is one small glass. Its step scatters from glass to glass by 0.6 to 1.2 V, depending on the layer, so only the mean of many is a prediction. A state's shares are as our DFT code divides it among the atoms, and another division would give other shares.", "caution": "Some of these results are doubtful; see the notes after them.", "zero_of_the_shifts": "The blank only adds HfO₂ to HfO₂, which should shift nothing, yet its vacuum step lies 0.26 ± 0.05 V from that of the stack with no layer, for an unknown cause. So the zero of these shifts is unsure by about that much, and those from the blank were mostly more negative than the measured ones.", "threshold_shift_of_all_cells_V": {"mean": -0.807, "standard_error": 0.076, "cells": 126, "mean_from_the_stack_with_no_layer": -0.536}, "r2SCAN": {"vacuum_step_hafnia_less_silica_eV": -0.417, "slab_gap_eV": 3.788, "highest_filled_state_shares": {"O": 0.66, "Si": 0.03, "Hf": 0.0, "Ho": 0.0, "Tl": 0.31}, "lowest_empty_state_shares": {"O": 0.4, "Si": 0.0, "Hf": 0.6, "Ho": 0.0, "Tl": 0.0}, "threshold_shift_V": -1.201, "largest_force_left_eV_per_angstrom": 0.066, "dopants": {"Ho": {"effective_coordination_number": 5.42, "oxygen_bond_angstrom": 2.256, "share_of_its_oxygens_on_Si": 0.58, "share_of_its_oxygens_on_Hf": 0.47}, "Tl": {"effective_coordination_number": 4.8, "oxygen_bond_angstrom": 2.781, "share_of_its_oxygens_on_Si": 0.8, "share_of_its_oxygens_on_Hf": 0.25}}, "Si_O_Si_bridges": 41, "oxygens_on_one_Si": 14, "O_O_bonds": 0}, "structure_from_the_learned_potentials": {"cell_angstrom": [10.5, 10.5, 29.0], "elements": "O O O O O O Si Si O Si Si O Si Si O O O Si O O O O O Si O Si O O O O O O Si O O Si Si Si O Si O O O O Si O O O Si O O Si Si Si O Si O O O Si O Si O O O Si O O O Si O O O Hf O Hf O O Hf O O O O O Hf Hf O O O O O O Hf O Hf O O O O Hf O O O O O O Hf Hf Hf Hf O O Hf O O O Hf Hf O O O Hf O O O Hf Hf Hf O Hf O O O Hf Hf O O Hf O O O O O Hf Ho O Ho O Ho Tl Tl O O Tl Ho Tl O O O O", "tags": "0100101101011100000011111000011001011101100101010000111000100011111111112112211222121222121121121111222111121211222221222121222221211211121121111111111111111111", "positions_angstrom": [[6.141, 8.973, 7.331], [7.563, 4.472, 17.591], [9.391, 1.949, 9.091], [10.166, 5.298, 6.285], [0.807, 7.664, 9.858], [6.963, 2.756, 8.444], [8.331, 3.19, 9.212], [8.438, 2.171, 11.966], [1.742, 6.793, 5.513], [4.217, 8.669, 10.608], [8.683, 5.002, 6.891], [8.767, 0.714, 11.177], [6.453, 5.993, 14.206], [2.205, 8.12, 13.036], [5.403, 3.307, 6.486], [3.148, 7.397, 7.69], [1.824, 9.548, 8.014], [3.17, 6.574, 6.285], [3.683, 3.306, 8.464], [4.172, 9.455, 9.081], [7.607, 8.054, 12.353], [5.566, 4.707, 14.621], [9.321, 6.44, 11.221], [3.746, 3.14, 10.147], [6.82, 6.229, 10.406], [0.199, 6.823, 6.036], [8.494, 9.266, 6.607], [4.538, 7.1, 5.557], [6.724, 8.22, 5.036], [4.592, 2.099, 11.021], [0.824, 4.637, 13.676], [7.877, 6.436, 6.67], [0.592, 8.653, 8.601], [2.19, 3.054, 10.47], [10.077, 9.801, 9.085], [9.02, 0.431, 9.586], [0.376, 6.915, 11.237], [6.163, 8.663, 12.989], [7.638, 0.006, 8.846], [7.775, 6.566, 11.691], [2.219, 9.003, 14.348], [3.407, 5.007, 6.537], [8.854, 4.558, 8.465], [1.377, 5.633, 11.386], [5.357, 8.448, 5.974], [7.257, 5.475, 12.819], [4.016, 9.436, 6.316], [9.301, 3.741, 15.044], [8.147, 7.855, 5.825], [7.968, 3.675, 6.206], [6.979, 1.038, 6.498], [7.304, 10.127, 7.319], [10.445, 3.311, 14.036], [5.322, 5.846, 9.91], [6.203, 9.786, 14.105], [4.506, 4.257, 7.453], [0.11, 7.644, 7.438], [5.345, 5.358, 8.366], [8.853, 9.619, 18.725], [3.329, 9.028, 7.765], [9.567, 7.525, 5.057], [6.842, 2.643, 6.834], [8.104, 3.334, 10.798], [7.193, 2.174, 12.936], [5.437, 9.117, 11.568], [8.861, 9.566, 17.056], [3.256, 4.015, 12.876], [2.934, 8.73, 11.642], [4.69, 4.537, 10.657], [2.132, 5.132, 12.817], [0.631, 7.937, 12.478], [9.851, 2.575, 12.686], [10.337, 3.581, 23.962], [5.001, 9.267, 19.229], [10.254, 4.466, 20.262], [10.335, 10.271, 22.437], [5.086, 9.153, 22.149], [6.756, 5.164, 20.352], [8.319, 4.193, 19.471], [5.085, 6.431, 21.95], [5.086, 3.901, 22.14], [6.834, 3.582, 23.96], [6.946, 10.028, 20.365], [8.585, 9.156, 22.144], [4.962, 2.125, 19.851], [6.836, 5.02, 22.43], [10.338, 6.387, 23.902], [10.333, 1.138, 23.914], [1.49, 0.911, 17.653], [1.585, 9.151, 22.145], [4.422, 9.15, 17.353], [3.436, 0.83, 15.852], [1.585, 7.679, 23.534], [3.549, 10.412, 20.324], [2.138, 2.329, 16.337], [8.586, 3.906, 22.148], [8.177, 0.447, 16.522], [3.274, 5.08, 20.353], [10.345, 7.971, 20.479], [7.236, 6.654, 17.386], [5.093, 1.18, 21.953], [8.586, 6.434, 21.947], [3.333, 8.827, 23.964], [4.964, 3.806, 18.757], [10.338, 0.405, 20.371], [6.145, 2.377, 16.187], [5.256, 4.081, 16.698], [1.586, 2.432, 23.538], [8.48, 8.023, 20.061], [5.085, 7.68, 23.537], [7.033, 2.499, 20.121], [7.434, 6.3, 15.417], [10.338, 5.018, 22.431], [3.336, 6.385, 23.906], [1.59, 6.428, 21.948], [10.334, 8.828, 23.961], [3.336, 10.265, 22.436], [1.731, 7.529, 19.951], [6.835, 6.388, 23.905], [6.836, 8.829, 23.962], [8.587, 1.186, 21.953], [1.714, 0.583, 19.599], [1.588, 3.899, 22.144], [1.501, 6.101, 18.691], [3.337, 3.579, 23.961], [3.337, 5.017, 22.431], [8.585, 7.684, 23.532], [5.087, 2.434, 23.535], [3.338, 1.137, 23.905], [8.434, 0.932, 19.822], [1.582, 1.179, 21.956], [1.096, 3.617, 17.611], [1.765, 9.157, 18.82], [6.836, 10.272, 22.438], [1.588, 4.184, 19.404], [5.396, 0.774, 18.54], [9.052, 2.419, 18.621], [8.586, 2.433, 23.539], [3.829, 7.659, 19.827], [8.68, 6.437, 18.832], [6.84, 1.139, 23.913], [2.76, 2.409, 19.684], [7.664, 8.498, 16.799], [4.987, 5.923, 19.618], [2.19, 9.551, 16.562], [3.439, 3.786, 16.227], [5.403, 3.428, 12.65], [4.376, 7.106, 10.185], [5.586, 0.188, 16.099], [0.403, 5.885, 16.366], [9.567, 9.82, 13.928], [2.677, 6.581, 13.364], [6.403, 7.665, 19.261], [2.211, 1.33, 12.254], [8.295, 2.613, 16.513], [1.189, 4.494, 8.905], [0.926, 2.225, 14.762], [10.3, 9.237, 16.416], [5.314, 6.033, 17.552], [5.569, 7.265, 13.657]]}, "structure_after_r2SCAN": {"cell_angstrom": [10.5, 10.5, 29.0], "elements": "O O O O O O Si Si O Si Si O Si Si O O O Si O O O O O Si O Si O O O O O O Si O O Si Si Si O Si O O O O Si O O O Si O O Si Si Si O Si O O O Si O Si O O O Si O O O Si O O O Hf O Hf O O Hf O O O O O Hf Hf O O O O O O Hf O Hf O O O O Hf O O O O O O Hf Hf Hf Hf O O Hf O O O Hf Hf O O O Hf O O O Hf Hf Hf O Hf O O O Hf Hf O O Hf O O O O O Hf Ho O Ho O Ho Tl Tl O O Tl Ho Tl O O O O", "tags": "0100101101011100000011111000011001011101100101010000111000100011111111112112211222121222121121121111222111121211222221222121222221211211121121111111111111111111", "positions_angstrom": [[6.141, 8.973, 7.331], [7.648, 4.487, 17.232], [9.391, 1.949, 9.091], [10.166, 5.298, 6.285], [0.886, 7.658, 9.824], [6.963, 2.756, 8.444], [8.322, 3.188, 9.205], [8.522, 2.169, 11.923], [1.742, 6.793, 5.513], [4.314, 8.674, 10.558], [8.683, 5.002, 6.891], [8.757, 0.695, 11.162], [6.565, 6.057, 13.965], [2.359, 8.007, 12.924], [5.403, 3.307, 6.486], [3.148, 7.397, 7.69], [1.824, 9.548, 8.014], [3.17, 6.574, 6.285], [3.683, 3.306, 8.464], [4.172, 9.455, 9.081], [7.77, 8.055, 12.128], [5.64, 4.815, 14.391], [9.467, 6.319, 11.106], [3.885, 3.111, 10.154], [6.957, 6.263, 10.204], [0.199, 6.823, 6.036], [8.494, 9.266, 6.607], [4.538, 7.1, 5.557], [6.724, 8.22, 5.036], [4.846, 2.103, 10.939], [1.019, 4.629, 13.492], [7.877, 6.436, 6.67], [0.592, 8.653, 8.601], [2.352, 2.92, 10.533], [10.077, 9.801, 9.085], [9.018, 0.424, 9.582], [0.524, 6.799, 11.146], [6.36, 8.722, 12.789], [7.638, 0.006, 8.846], [7.913, 6.556, 11.495], [2.333, 8.901, 14.221], [3.407, 5.007, 6.537], [8.854, 4.558, 8.465], [1.583, 5.557, 11.212], [5.357, 8.448, 5.974], [7.306, 5.47, 12.578], [4.016, 9.436, 6.316], [9.433, 3.797, 14.751], [8.147, 7.855, 5.825], [7.968, 3.675, 6.206], [6.979, 1.038, 6.498], [7.304, 10.127, 7.319], [10.585, 3.329, 13.775], [5.418, 5.859, 9.882], [6.429, 9.854, 13.884], [4.506, 4.257, 7.453], [0.11, 7.644, 7.438], [5.345, 5.358, 8.366], [8.971, 9.595, 18.416], [3.329, 9.028, 7.765], [9.567, 7.525, 5.057], [6.842, 2.643, 6.834], [8.03, 3.306, 10.782], [7.379, 2.192, 13.01], [5.574, 9.187, 11.414], [8.991, 9.618, 16.752], [3.459, 3.921, 12.782], [3.042, 8.72, 11.583], [4.815, 4.546, 10.637], [2.356, 5.054, 12.653], [0.779, 7.758, 12.431], [10.001, 2.644, 12.402], [10.485, 3.645, 23.559], [5.205, 9.352, 18.886], [10.412, 4.519, 19.867], [10.483, 10.336, 22.034], [5.233, 9.217, 21.747], [6.925, 5.245, 19.961], [8.458, 4.204, 19.086], [5.233, 6.495, 21.548], [5.234, 3.966, 21.738], [6.981, 3.646, 23.557], [7.007, 10.171, 19.972], [8.733, 9.221, 21.741], [5.102, 2.166, 19.498], [6.983, 5.084, 22.028], [10.486, 6.452, 23.499], [10.481, 1.202, 23.511], [1.654, 0.953, 17.325], [1.732, 9.216, 21.742], [4.6, 9.231, 17.018], [3.555, 0.867, 15.496], [1.732, 7.743, 23.131], [3.734, 10.526, 19.931], [2.25, 2.365, 16.023], [8.734, 3.97, 21.745], [8.223, 0.497, 16.33], [3.384, 5.213, 19.953], [10.554, 7.98, 20.101], [7.392, 6.69, 17.044], [5.241, 1.244, 21.55], [8.733, 6.498, 21.545], [3.48, 8.892, 23.561], [5.097, 3.885, 18.459], [10.474, 0.449, 19.971], [6.22, 2.451, 15.81], [5.347, 4.137, 16.418], [1.733, 2.496, 23.136], [8.701, 7.949, 19.715], [5.232, 7.745, 23.134], [7.171, 2.56, 19.748], [7.638, 6.317, 15.09], [10.485, 5.082, 22.028], [3.484, 6.449, 23.503], [1.738, 6.493, 21.545], [10.481, 8.893, 23.558], [3.483, 10.33, 22.033], [1.944, 7.53, 19.56], [6.982, 6.452, 23.502], [6.984, 8.894, 23.56], [8.734, 1.25, 21.55], [1.862, 0.639, 19.257], [1.735, 3.963, 21.741], [1.674, 6.169, 18.232], [3.484, 3.643, 23.558], [3.484, 5.082, 22.028], [8.732, 7.748, 23.13], [5.235, 2.498, 23.132], [3.486, 1.201, 23.502], [8.567, 0.966, 19.41], [1.729, 1.243, 21.553], [1.142, 3.646, 17.231], [1.943, 9.206, 18.499], [6.983, 10.336, 22.035], [1.72, 4.256, 18.973], [5.533, 0.879, 18.128], [9.172, 2.463, 18.225], [8.734, 2.498, 23.136], [4.022, 7.76, 19.469], [8.873, 6.422, 18.443], [6.988, 1.203, 23.51], [2.883, 2.492, 19.279], [7.901, 8.484, 16.405], [5.15, 6.001, 19.261], [2.394, 9.597, 16.309], [3.525, 3.84, 15.985], [5.648, 3.462, 12.536], [4.479, 7.109, 10.177], [5.706, 0.285, 15.796], [0.403, 5.985, 15.983], [9.908, 9.845, 13.722], [2.922, 6.498, 13.181], [6.598, 7.732, 18.876], [2.611, 1.181, 12.356], [8.352, 2.652, 16.14], [1.174, 4.105, 8.903], [1.019, 2.189, 14.467], [10.46, 9.4, 16.126], [5.454, 6.106, 17.197], [5.71, 7.348, 13.443]]}, "notes_on_the_results": {"known_limit": "Where our DFT code holds a lanthanide's 4f shell in the core, it uses pslibrary's PAW files with an added f projector. That projector was set by agreement with VASP, so a repeat in VASP isn't wholly independent. "}, "run_times": ["melt and quench of 2 cells with the learned potential PET-MAD, 64 runs (160 atoms): 2,707 to 10,926 s each on 4 vCPUs (AMD EPYC, Intel Xeon).", "r²SCAN relaxation in our DFT code, 126 runs (160 atoms): 123 to 1,698 s each on 16 vCPUs (AMD EPYC, Intel Xeon).", "HSE06 single point in our DFT code, 4 runs (160 atoms): 469 to 783 s each on 16 vCPUs (AMD EPYC, Intel Xeon)."]}